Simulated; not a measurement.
{"property": "capture of carriers at a defect's level", "host": "α-Al₂O₃", "formula": "Al2O3", "space_group": "R-3c", "defect": "C on a site of Al next to an interstitial O", "symbol": "C_Al–O_i", "level": "(-2/-3)", "method": "Every value is calculated by DFT, and not measured, in our plane-wave PAW DFT code. Each is under its method's name: the screened hybrid HSE06; DD-r²SCAN, which is r²SCAN with a share of 1/ε∞ = 0.322 of unscreened exact exchange; the middle-range hybrid HISS; or plain r²SCAN, whose gap is too narrow. The cell has 190 sites, on r²SCAN's lattice, with one mean-value k-point and smooth cutoffs centred on 510 eV (HSE06 and HISS) and 540 eV (DD-r²SCAN and r²SCAN). Each charge's start came from a search of many sites, shapes and spins in r²SCAN and HSE06, on an earlier build. HSE06 relaxed those starts. To find two states that a downhill path joins, one charge's structure is then given the other charge and relaxed. Each method relaxed both states at those spins, and followed each along the line through the minima, with closed shells kept unpolarised. Lower electronic states were searched for at both minima's structures, and not at the other points. The points take a looser SCF tolerance than the default, which moved a test's energy by under 0.2 meV. Where the carrier leaves its orbital on the defect, the difference of the two curves is extended as a straight line. Levels have Kumagai and Oba's correction (Phys. Rev. B 89, 195205), and count from that method's own band edges. The ions beyond the cell are added, as a second vibration that a point charge displaces, to the relaxation energies, Huang–Rhys factors, light, barriers and cross-sections. Cross-sections follow Alkauskas, Yan and Van de Walle (Phys. Rev. B 90, 075202), on each method's anharmonic curves. All take HSE06's electron–phonon coupling with the bands within 26 meV of the edge, uncorrected for the cell's charge, and a point charge's Sommerfeld factor at HSE06's harmonic mean mass. That analysis is by our own code. There is no spin–orbit coupling, dispersion term, vibrational entropy or narrowing of the gap by vibrations.", "lab_check": {"result": "This kind missed most of the marks that were set before it was compared with measurements. Only its levels passed. The figures are HSE06's, mostly for Si, Ge and GaN, and no gate oxide or silicon nitride was checked.", "levels": "Passed in HSE06 and DD-r²SCAN, and missed in the other two. 55 of 57 were found, and missed by 0.13 eV on average (10% of the gap), and by up to 0.67. DD-r²SCAN's missed by 0.13, HISS's by 0.18 and r²SCAN's by 0.28. Differences within a host missed by 0.14 eV, which is 90% of their mean size, though those over 0.2 eV had the right sign in 93% of pairs. The only three in oxides (Ga₂O₃ and ZnO) were all about 0.4 eV too shallow (34 to 71% of their depth). HSE06's gaps of GaN and AlN are 8% too narrow, and the other hybrids' 5 to 16% too wide. Oxides' gaps may be further off.", "relaxation_energies": "Missed. 20 were too large by 0.17 eV on average (53% of the measured mean), as an offset and not a factor, and the other hybrids' were larger still. In GaN about 0.07 eV of that comes from how the measured ones are defined. Changes within a host were good to 28%, and those over 0.1 eV had the right sign in 96% of pairs. Ten phonon energies were 37% too low, largely as they leave out the ions beyond the cell.", "light": "Missed. All 16 energies were too low, by 0.45 eV on average (17%; DD-r²SCAN's missed by 12% and HISS's by 11%) and by up to 1.3 in ZnO, though changes over 0.2 eV within a host all had the right sign. Ten widths in GaN were within 11% on average, but their order was unreliable.", "cross_sections": "Missed badly. 30 of 44 got a value. The 16 that release under three times their relaxation energy were off by a median factor of 10, and by up to 10⁵. The other 14 were off by a median factor of about 6,000, and by up to 10¹⁰ or more, nearly all too low, as were all 7 at attractive centres.", "barriers": "Missed. The cross-sections' own had a value for only 11, which missed by 0.02 eV on average, or as much as their size. Of the 16 classical barriers on the curves, 8 were under 0.1 eV, and the rest were 0.12 to 2.3 eV. So a high barrier or a small cross-section here doesn't show that the real capture is slow."}, "known_error": "A random sample, of 69 levels of 25 defects, was repeated in HSE06 in a cell about twice as large, at one k-point. In gaps over 2 eV the levels moved by 0.3% of the gap on average, the relaxation energies by 1.5% of their mean and the barriers by 5% of theirs. In narrower gaps those were 1.3%, 7% and 27%, the last mostly in a few cases. Cross-sections typically moved under twofold, but at worst by over 10⁵ (in Ge). By the later, fuller set of those repeats, about one in nine distances between the minima, and one in seven Huang–Rhys factors, moved by 10% or more. Searching 26 crossings in all coordinates changed their barriers by about 20% of their mean, and lowered 5 by over 0.1 eV. In a small cell, VASP's HSE06 repeated 172 sums of the two relaxation energies to 0.3% of their mean in the wider gaps, and to 0.5% in the narrower. In one more it ended in another electronic state, and was 55% higher. A barrier that rests on an extended curve is rough. Searching 61 defects again, with three times the random moves, found a lower state at 7 of their 183 stable charges (4%).", "definitions": "Q is the mass-weighted distance along the straight line from the higher charge's minimum (x = 0) to the lower's (x = 1). A charge's relaxation energy is its energy at the other's structure above its own minimum. Its phonon energy is from the cell's curvature along Q about that minimum, and its Huang–Rhys factor counts the phonons in its relaxation. A barrier on the curves is the least classical energy at which the two states meet, with the carrier at its band's edge. Tunnelling or a crossing off the line can make a real activation energy far lower, and a repulsive centre's field adds to it. Marcus's is (released − λ)²/4λ, for the mean relaxation energy λ, where the two are within twofold. A capture is inverted if it releases more than the final charge's relaxation energy. Light's energies are vertical ones, between the level and that band's edge. They're given where they lie in the gap and both charges keep the carrier on the defect, and don't show that it glows. A width is at half height, for a Gaussian. It takes one vibration along the line for all those in the cell, and so is narrower than they would give wherever soft and stiff ones both take part. A cross-section is for direct capture by many phonons alone, into one final structure, and is the coefficient over √(3kT/m), with the density-of-states mass. It leaves out capture through excited or hydrogen-like states, other vibrations, Auger capture and light, so a real one can be far larger. The carrier is taken to be in its band, though many oxides trap holes by themselves. A host's atom between the sites, with an empty site beside it, has sometimes just swung aside by about 1 Å, with its bonds whole. A small v is a vacancy.", "notes_with_values_in_HSE06_unless_they_name_another_method": ["Some of these results are doubtful; see the notes after them."], "band_gap_eV": {"HSE06": 8.11, "DD-r²SCAN": 10.15, "HISS": 9.45, "r²SCAN": 7.15}, "level_above_valence_band_eV": {"HSE06": 3.67, "DD-r²SCAN": 4.67, "HISS": 4.17, "r²SCAN": 3.05}, "distance_between_the_minima_u½Å": {"HSE06": 4.18, "DD-r²SCAN": 4.3, "HISS": 4.31, "r²SCAN": 4.12}, "longest_move_of_an_atom_Å": {"HSE06": 0.69, "DD-r²SCAN": 0.69, "HISS": 0.7, "r²SCAN": 0.68}, "part_of_each_relaxation_energy_from_ions_beyond_the_cell_eV": 0.39, "states": [{"charge": -2, "net_spin_μB": 1, "structure_in_HSE06": "One O lies between the sites, with 1 C at 1.19 Å, 4 Al at 2.06 to 2.68 Å and 6 O at 2.16 to 2.62 Å. A 6-fold site of Al is empty, 1.66 Å from the O, 2.28 Å from the O and 1.45 Å from the C.", "relaxation_energy_eV": {"HSE06": 1.84, "DD-r²SCAN": 2.15, "HISS": 2.16, "r²SCAN": 1.55}, "phonon_energy_meV": {"HSE06": 35, "DD-r²SCAN": 36, "HISS": 36, "r²SCAN": 34}, "Huang_Rhys_factor": {"HSE06": 45.0, "DD-r²SCAN": 52.0, "HISS": 52.0, "r²SCAN": 38.0}}, {"charge": -3, "net_spin_μB": 0, "structure_in_HSE06": "One O lies between the sites, with 1 C at 1.23 Å, 2 Al at 1.93 to 2.02 Å and 6 O at 2.05 to 2.45 Å. One C lies 0.60 Å from a 4-fold site of O, with 2 O at 1.23 to 1.27 Å and 1 Al at 1.86 Å. A 6-fold site of Al is empty, 2.32 Å from the O and 1.74 Å from the C. Those two atoms are 1.23 Å apart.", "relaxation_energy_eV": {"HSE06": 2.34, "DD-r²SCAN": 2.59, "HISS": 2.6, "r²SCAN": 2.2}, "phonon_energy_meV": {"HSE06": 47, "DD-r²SCAN": 48, "HISS": 49, "r²SCAN": 46}, "Huang_Rhys_factor": {"HSE06": 45.0, "DD-r²SCAN": 49.0, "HISS": 49.0, "r²SCAN": 43.0}}], "electron_capture": {"reaction": "C_Al–O_i(-2) + e⁻ → C_Al–O_i(-3)", "centre": "repulsive", "energy_released_eV": {"HSE06": 4.44, "DD-r²SCAN": 5.48, "HISS": 5.28, "r²SCAN": 4.1}, "Marcus's_barrier_eV": {"HSE06": 0.66, "DD-r²SCAN": 1.02, "HISS": 0.88, "r²SCAN": 0.66}, "emitted_light_eV": {"HSE06": 2.1, "DD-r²SCAN": 2.89, "HISS": 2.68, "r²SCAN": 1.9}, "its_width_at_0_K_eV": {"HSE06": 0.64, "DD-r²SCAN": 0.67, "HISS": 0.66, "r²SCAN": 0.63}, "absorbed_light_that_frees_the_carrier_eV": {"HSE06": 6.28, "DD-r²SCAN": 7.63, "HISS": 7.43, "r²SCAN": 5.65}, "direct_multiphonon_cross_section_at_300_K_cm²": {"HSE06": "under 1e-24", "DD-r²SCAN": "under 1e-24", "HISS": "under 1e-24", "r²SCAN": 2.7e-24}, "in_HSE06": {"coupling_eV_per_u½Å": 0.042, "coupling_taken_at": "C_Al–O_i(-3)", "Sommerfeld_factor_at_300_K": 0.00023}}, "hole_capture": {"reaction": "C_Al–O_i(-3) + h⁺ → C_Al–O_i(-2)", "centre": "attractive", "energy_released_eV": {"HSE06": 3.67, "DD-r²SCAN": 4.67, "HISS": 4.17, "r²SCAN": 3.05}, "barrier_rests_on_an_extended_curve_in": "HSE06, DD-r²SCAN, HISS and r²SCAN", "Marcus's_barrier_eV": {"HSE06": 0.3, "DD-r²SCAN": 0.56, "HISS": 0.34, "r²SCAN": 0.18}, "emitted_light_eV": {"HSE06": 1.83, "DD-r²SCAN": 2.52, "HISS": 2.01, "r²SCAN": 1.5}, "its_width_at_0_K_eV": {"HSE06": 0.58, "DD-r²SCAN": 0.62, "HISS": 0.62}, "absorbed_light_that_frees_the_carrier_eV": {"HSE06": 6.02, "DD-r²SCAN": 7.26, "HISS": 6.77, "r²SCAN": 5.25}, "doubts_on_the_cross_section": "With the coupling at C_Al–O_i(-3) instead, HSE06 gives 4.5e-22 cm². An attractive centre often captures much faster through its hydrogen-like states.", "direct_multiphonon_cross_section_at_300_K_cm²": {"HSE06": 1.9e-19, "DD-r²SCAN": 4.2e-23, "HISS": 7.7e-20, "r²SCAN": 5.5e-17}, "its_range_among_the_hybrids_in_decades": 3.7, "in_HSE06": {"coupling_eV_per_u½Å": 0.024, "coupling_taken_at": "C_Al–O_i(-2)", "Sommerfeld_factor_at_300_K": 46.0, "coefficient_at_300_K_cm³_per_s": 1.5e-12, "cross_section_cm²": {"150 K": 2e-19, "450 K": 3.8e-19}, "its_activation_energy_near_300_K_eV": 0.02}}, "agreement_between_methods": {"the_level_lies": {"in the gap's lower half": "HSE06, DD-r²SCAN, HISS and r²SCAN"}, "the_lower_barrier_on_the_curves_is": {"the electron's": "HSE06", "the hole's": "DD-r²SCAN, HISS and r²SCAN"}, "the_electron's_capture_is": {"inverted": "HSE06, DD-r²SCAN, HISS and r²SCAN"}, "the_hole's_capture_is": {"inverted": "HSE06, DD-r²SCAN, HISS and r²SCAN"}, "range_of_λ_among_the_hybrids_as_percent_of_its_mean": 13}, "atoms_in_HSE06": {"orbital_that_takes_the_carrier": "By Löwdin's projections at x = 0.5 and one k-point, which can make like atoms differ, it has 32% on C1 (mostly p), 16% on O1 (mostly p), 13% on O7 (mostly p), 13% on O2 (mostly p) and 8% on Al2 (mostly p), and 0% on the half of the atoms that is furthest from the defect.", "bonds_and_near_distances_that_change_most_Å_from_-2_to_-3": ["Al1–O1 2.680 → 1.927", "Al4–O2 2.491 → 2.023", "O1–Al3 2.065 → 1.828", "Al2–O11 2.041 → 2.276", "Al2–C1 2.064 → 1.865", "Al1–C1 2.489 → 2.310"], "columns": "atom | place at x = 0, in Å from the defect's middle | move to x = 1, in Å | moments at x = 0 and 1, in μB | Bader charges likewise", "nearest_atoms": ["O1 | 0.30 -0.48 -0.89 | 0.04 0.68 -0.09 | 0.18 0.00 | -1.30 -1.48", "O2 | -0.20 1.27 0.27 | -0.16 0.06 0.32 | 0.15 0.00 | -1.35 -1.43", "C1 | 0.32 0.19 0.11 | 0.15 0.29 0.15 | 0.34 0.00 | 1.60 1.12", "Al1 | -0.64 2.00 -1.30 | 0.03 -0.14 0.05 | 0.01 0.00 | 2.58 2.59", "O3 | -2.25 -0.78 -0.37 | 0.01 0.00 -0.02 | 0.00 0.00 | -1.70 -1.70", "Al2 | 2.07 0.33 1.20 | -0.04 -0.12 0.05 | 0.08 0.00 | 2.56 2.56", "Al3 | 2.01 0.32 -1.74 | -0.01 0.08 0.00 | 0.01 0.00 | 2.58 2.58", "O5 | 0.42 -2.73 -0.36 | -0.05 0.13 -0.02 | 0.00 0.00 | -1.69 -1.70", "O6 | 1.33 -1.12 -2.68 | -0.04 0.00 0.07 | 0.00 0.00 | -1.71 -1.72", "O8 | -1.30 0.32 2.08 | -0.12 -0.07 0.13 | 0.00 0.00 | -1.70 -1.70", "O9 | -2.27 1.78 -0.47 | -0.03 -0.02 -0.04 | 0.02 0.00 | -1.71 -1.72", "O10 | 0.30 3.40 -0.40 | 0.02 -0.07 0.00 | 0.00 0.00 | -1.72 -1.72", "Al4 | -0.43 1.76 2.70 | 0.01 -0.05 -0.12 | 0.00 0.00 | 2.59 2.59", "O11 | 2.60 1.59 -0.32 | 0.07 0.07 -0.07 | 0.01 0.00 | -1.72 -1.71"]}, "curves_in_HSE06": {"columns": "x | Q in u½Å | the cell's energy in eV above its own minimum, of C_Al–O_i(-2) | of C_Al–O_i(-3). Brackets mark a point that the curve leaves out, as one charge's electrons are changing their state there or before it, and a dash one that wasn't obtained.", "points": ["-0.81 | -3.40 | 2.629 | 6.518", "-0.63 | -2.62 | 1.431 | 4.967", "-0.44 | -1.84 | 0.636 | 3.763", "-0.26 | -1.08 | 0.197 | 2.876", "0.00 | 0.00 | 0.000 | 1.948", "0.17 | 0.70 | 0.062 | 1.479", "0.33 | 1.39 | 0.220 | 1.067", "0.50 | 2.09 | 0.445 | 0.691", "0.67 | 2.79 | 0.718 | 0.359", "0.83 | 3.48 | 1.043 | 0.106", "1.00 | 4.18 | 1.446 | 0.000", "1.20 | 5.02 | (1.983) | 0.219", "1.32 | 5.53 | – | 0.637", "1.46 | 6.08 | – | 1.442", "1.58 | 6.61 | – | 2.647"]}, "host_crystal": {"primitive_cell_Å": ["-4.7596 0.0000 0.0000", "2.3798 -4.1219 0.0000", "-2.3798 1.3740 4.3321"], "supercell_matrix": [[-2, -3, -1], [0, 2, -1], [3, 0, -1]], "nearest_image_Å": 12.7, "means_over_directions_in_r²SCAN": {"optical_permittivity": 3.1, "static_permittivity": 10.1, "mean_longitudinal_optical_phonon_meV": 108}, "masses_of_one_band_and_valley_in_HSE06": {"electron": {"density_of_states": 0.38, "harmonic_mean": 0.38}, "hole": {"density_of_states": 2.1, "harmonic_mean": 0.9}}}, "notes_on_the_results": {"notes_with_values_in_HSE06_unless_they_name_another_method": ["This C_Al–O_i(-2) lies 1.05 eV above the lowest that was found at that charge, and so is metastable. The level between the two charges' lowest states is at 4.73 eV from the valence band's edge.", "C_Al–O_i(-2) is never the lowest charge (a negative U), by at least 0.70 eV: -1 and -3 are equal at 5.43 eV from the valence band's edge.", "In HSE06, DD-r²SCAN, HISS and r²SCAN an atom moves by over 0.6 Å, so one straight vibration describes the change only roughly.", "In r²SCAN the carrier changes its orbital on the defect between the minima. The curves keep to one orbital, so barriers beyond that change are less sure."]}, "run_times": ["HSE06 relaxation and search for lower electronic states in our DFT code, 4 runs (191 atoms): 18 to 32 s each on one H100.", "HSE06 in our DFT code: both charges' relaxations, the points of both curves, and the searches for lower electronic states (191 atoms): 155 s on one H100.", "HSE06 relaxation of the perfect supercell, and band edges in the primitive cell, in our DFT code (190 atoms): 22 s on one H200.", "HSE06 electron–phonon couplings with the band edges in our DFT code (191 atoms): 126 s on one H100.", "DD-r²SCAN in our DFT code: both charges' relaxations, the points of both curves, and the searches for lower electronic states (191 atoms): 202 s on one H100.", "DD-r²SCAN relaxation of the perfect supercell, and band edges in the primitive cell, in our DFT code (190 atoms): 14 s on one H200.", "HISS in our DFT code: both charges' relaxations, the points of both curves, and the searches for lower electronic states (191 atoms): 216 s on one H100.", "HISS relaxation of the perfect supercell, and band edges in the primitive cell, in our DFT code (190 atoms): 28 s on one H200.", "r²SCAN in our DFT code: both charges' relaxations, the points of both curves, and the searches for lower electronic states (191 atoms): 1,072 s on 32 vCPUs (AMD EPYC 9755).", "r²SCAN relaxation of the perfect supercell, and band edges in the primitive cell, in our DFT code (190 atoms): 12 s on 32 vCPUs (AMD EPYC)."]}